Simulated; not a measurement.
{"formula": "La2Ni2Ga", "space_group": "C2/c", "property": "optical response and colour of a metal", "method": {"name": "r²SCAN", "program": "dft", "known_error": "In our tests on 21 metals, its reflectance near 633 nm missed the measured one by 4 percentage points in the median, but by 19 to 28 in copper, TiN and AuAl₂, and in an earlier test by 38 in VN."}, "notes": ["The spectrum is that of independent particles, without local fields or spin–orbit coupling. The free electrons' damping isn't calculated, but taken as 0.1 eV. The transitions between bands are smeared by 0.1 eV, and their lifetimes, which would smooth peaks and dips, are left out.", "A reflectance is a flat surface's at normal incidence, and the colour is that of its mirror reflection in daylight. They and ε are means over polarisations. The film is free-standing and has that mean ε, and the sunlight is AM1.5G. The sphere is far smaller than the wavelength, and a value for a range is a mean over photon energy.", "r²SCAN misplaces the f levels of La, so the transitions from or to them are unreliable.", "The lowest plasmon is taken as the first energy at which ε₁ rises through zero with an ε₂ under 2, or under 5 if that zero is sharp. The strongest peak of energy loss can lie far higher. Over 8 eV ε₁ often grazes zero, so the plasmon can be many eV wide, and another zero could have counted. Its energy hasn't been tested against measurement."], "values": {"unscreened_plasma_energy_of_free_electrons_eV": 2.63, "least_unscreened_plasma_energy_over_polarisations_eV": 2.53, "polarisation_of_plasmon_and_onset": "none, as they are those of the mean ε", "lowest_plasmon_eV": 12.42, "interband_onset_eV": null, "reflectance_percent": {"450 nm": 57, "550 nm": 55, "633 nm": 56, "650 nm": 56}, "permittivity_at_633_nm": {"ε1": -0.59, "ε2": 22}, "interband_ε2": {"0.5 eV": 73, "0.75 eV": 48, "1 eV": 45, "1.25 eV": 35, "1.5 eV": 31, "2 eV": 22, "3 eV": 15, "5 eV": 7.1}, "plasmonic_quality_−ε1/ε2_at_633_nm": 0.03, "colour_CIELAB": {"L*": 79, "a*": 0, "b*": -1, "C*": 1}, "sunlight_absorbed_by_an_opaque_piece_percent": 40, "daylight_through_a_10_nm_film_percent": 20, "width_of_hyperbolic_range_eV": 0.0, "absorption_of_a_small_sphere_in_water_um2_per_um3": {"400 to 700 nm": 14, "700 to 1350 nm": 4.4}, "mean_interband_ε2_from_800_to_2500_nm": 44}, "structure": {"cell": {"a": 9.517, "b": 5.558, "c": 8.008, "beta": 105.09}, "sites": [["La", "8f", 0.1464, 0.1578, 0.1476], ["Ni", "8f", 0.1328, 0.3656, 0.5021], ["Ga", "4e", 0, 0.6442, 0.25]], "relaxed_in": "r²SCAN", "starting_structure": "a calculated one from the Alexandria database"}, "ground_state": {"method": "r²SCAN", "program": "dft", "energy_above_hull_meV_per_atom": 13, "magnetic_order": "none"}, "notes_on_the_results": {"notes": ["The free electrons' plasma energy is 2.63 eV (2.8 at 24° from c, 2.6 at 39° from a and 2.5 along b). The mean ε₁ first rises through zero at 0.65 eV, but with an ε₂ of 57 that is too damped to count as a plasmon. The lowest zero that is sharp, or has little loss, is the plasmon at 12.42 eV.", "The mean ε₂ of the transitions between bands is already over 1 at 0.3 eV, the lowest energy that is looked at, so no onset is given. A clear window, in which it stays under 1 just above the plasmon, is looked for only where the plasmon lies under 5 eV.", "At 633 nm, by axis, ε is −2.9 + 21i at 30° from c, 0.30 + 22i at 46° from a and 0.86 + 23i along b. Depending on the polarisation, the reflectance runs from 53 to 58%, a contrast of 5 points.", "The absorption of a small sphere of it in water has no strong, clear peak between 0.5 and 5 eV, but rises to 78 μm² per μm³ by 5 eV. The sphere's plasmon needs ε₁ near −3.5 and a small ε₂.", "From 0.3 eV, the lowest energy that is looked at, to 1.60 eV, ε₁ is negative for one polarisation and positive for another, and that is the widest of several such stretches. But to count as hyperbolic it has to be larger in size than ε₂ in both, and no such range is 0.05 eV wide. Within that stretch it comes nearest at 1.09 eV, where ε is −8.3 + 40i at 14° from c and 8.7 + 42i at 29° from a."]}, "run_times": {"this_property": ["r²SCAN single point with independent-particle optics (10 atoms, 300 k-points, 150-point k-mesh for the optics, 200 bands, k·p interpolation between the k-points): 77 s on 16 vCPUs (AMD EPYC)."]}}